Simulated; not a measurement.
{"formula": "Sr2Pd4GeSb3", "space_group": "P-4m2", "property": "orbital make-up of the electronic states", "method": {"name": "r²SCAN, with Löwdin's projections of the states", "program": "our DFT code", "known_error": "In our tests on 61 crystals, our DFT code and VASP agreed within 0.05 eV on a centre and 1 point on a share nine times in ten, but another choice of orbitals often changes a share by 10 to 60% of itself, and typically moves a centre by 0.1 eV, or by 0.3 for an early metal's d and 0.7 for a metal's p."}, "notes": ["Our DFT code projects the states on free atoms' orbitals, made orthogonal by Löwdin's method, and our own script averages over energy, so counts and shares are approximate.", "A shell's centre is the mean energy of the middle 80% of its filled states, over all its element's atoms, and its marks are the means around their 10% and 90% points. Its count includes its share of the bonds, so a formally empty shell has one too.", "Energies are from the Fermi level, and states are counted down to −12 eV, or −17 for Ge 4s, Ge 4p, Sb 5s and Sb 5p. A shell may have gaps between its marks, so its centre is a mean and needn't be a level. Weight in a distant band can pull a mark far out, and the centre too.", "Densities of states are of both spins, and are converged to about 5%, except beside narrow peaks and in dips. Those at the Fermi level are averaged over about 0.1 eV, so beside a steep edge they take in its tail.", "The rest of the states lies in shells that aren't named, such as most elements' outer s, or in no orbital, as between the atoms. Most metals' empty p shells aren't projected on, so their neighbours' counts and shares take in part of that weight.", "The empty d shell of Sr is projected on for the shares, and not for the counts.", "The d shell of Sr is wide enough to take in part of the neighbours' states, so its weight at the Fermi level can be too high.", "These states are calculated without spin–orbit coupling, which would split Sb 5p."], "values": {"filled_shells": {"Pd 4d": {"electrons_per_atom": 9.4, "centre_eV": -3.32, "lower_mark_eV": -4.8, "upper_mark_eV": -1.7}, "Ge 4s": {"electrons_per_atom": 1.7, "centre_eV": -8.11, "lower_mark_eV": -10.3, "upper_mark_eV": -1.7}, "Ge 4p": {"electrons_per_atom": 2.9, "centre_eV": -2.94, "lower_mark_eV": -6.2, "upper_mark_eV": -0.5}, "Sb 5s": {"electrons_per_atom": 1.6, "centre_eV": -9.77, "lower_mark_eV": -10.8, "upper_mark_eV": -4.1}, "Sb 5p": {"electrons_per_atom": 3.7, "centre_eV": -3.23, "lower_mark_eV": -5.2, "upper_mark_eV": -0.5}}, "states_at_the_fermi_level_per_eV_per_atom": 0.52, "mean_states_per_eV_per_atom_in_ranges_from_the_fermi_level": {"−1.5 to 0 eV": 0.57, "−0.3 to 0 eV": 0.53, "0 to 0.3 eV": 0.44, "0 to 1.5 eV": 0.34}, "shares_at_the_fermi_level_percent": {"Sb 5p": 36, "Pd 4d": 28, "Sr 4d": 16, "Ge 4p": 8, "Sb 5s": 3, "Ge 4s": 3, "the rest": 7}, "states_at_the_fermi_level_per_eV_per_atom_of_its_element": {"Sr 4d": 0.41, "Pd 4d": 0.36, "Ge 4s": 0.16, "Ge 4p": 0.42, "Sb 5s": 0.054, "Sb 5p": 0.63}}, "structure": {"cell": {"a": 4.587, "c": 10.71}, "sites": [["Sr", "2g", 0, 0.5, 0.25], ["Pd", "1a", 0, 0, 0], ["Pd", "1b", 0.5, 0.5, 0], ["Pd", "2g", 0, 0.5, 0.6217], ["Ge", "1c", 0.5, 0.5, 0.5], ["Sb", "1d", 0, 0, 0.5], ["Sb", "2g", 0, 0.5, 0.8695]], "relaxed_in": "r²SCAN", "starting_structure": "a calculated one from the Alexandria database"}, "ground_state": {"method": "r²SCAN", "program": "our DFT code", "energy_above_hull_meV_per_atom": 6, "magnetic_order": "none"}, "notes_on_the_results": {"notes": ["Within 1.5 eV of the Fermi level the density of states, per eV and atom and averaged over about 0.1 eV, is highest (0.74) at −1.05 eV. Within 1.5 eV of the Fermi level it is lowest (0.29) at +1.15 eV."]}, "run_times": {"this_property": ["Our DFT code, r²SCAN single point with density of states, 2 runs (10 atoms, 256 k-points, 1,176-point k-mesh for the density of states): 35 to 39 s each on 16 vCPUs (AMD EPYC).", "Of these, the runs added for the analysis of the shells (methods run: r²SCAN) used 9.3 vCPU-minutes.", "Of these, the runs added for the analysis of the Fermi level (methods run: r²SCAN) used 10 vCPU-minutes.", "A calculation may also rest on runs that weren't added for it."]}}